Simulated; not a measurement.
{"material": "amorphous Sc₀.₆Zr₀.₄O₁.₇ on monolayer WSe₂", "family": "amorphous insulators on monolayer channels", "design": {"channel": "WSe2", "host": "Sc", "guest": "Zr", "share": 0.4, "nitrogen": 0}, "what": "one periodic stack of amorphous Sc₀.₆Zr₀.₄O₁.₇ and monolayer WSe₂, with two interfaces", "formula": "Sc28W12Zr19H8O84Se24", "method": "A stack is periodic, with one perfect trigonal prismatic sheet of 12 formula units between the two faces of a film of the insulator. The film was melted and quenched alone by the learned potential PET-MAD, with every mass set to 25 u, and four hydrogens on each face, which extra anions balance (two H₂O in an oxide). Restraints kept it within 21 Å, the anions apart, and each hydrogen on an anion near its face. That potential, with D3's dispersion, laid the sheet on the film and set the stack's height. Then r²SCAN+rVV10 relaxed its atoms for up to about eight steps at Γ, and r²SCAN at one other k-point lined up the sheet and the film's middle by the potentials at their atoms. The insulator's edges are medians over 6 cells of the glass alone, which PET-MAD quenched and r²SCAN relaxed. They are from PBE0 with 1/ε∞ of exact exchange, in one snapshot of PET-MAD's zero-point and 300 K vibrations. The sheet is cut from the 2H crystal, as r²SCAN+rVV10 relaxes that. Its edges are the free sheet's in HSE06, each moved as spin–orbit coupling moves r²SCAN's. The code is our DFT code, but for the crystal, the spin–orbit shifts and the glass's ε∞, which are VASP's.", "check_against_measurements": {"summary": "This method failed its check, against 20 barriers for holes by photoemission on MoS₂ and WS₂ of one or more layers. A change of insulator was 1.31 eV off (root mean square), where 0.5 was allowed and predicting no change gives 1.28. The values were 1.0 eV off, and the worst, one each of TiO₂ and ZnO, 2.5 eV. Three changes of channel on silica were 0.95 eV off, against 0.57. Six conduction edges by internal photoemission were from 0.4 eV too low to 1.4 eV too high. These figures are from before hydrogen was tethered to the anions in the melt. The channel's gap, which the barrier for electrons subtracts, is unchecked, as are the density, the permittivity and the bonds.", "properties": {}}, "caveats": ["The barriers rest on the dipoles of the film's faces, which the potential and the assumed amount of hydrogen set, and the standard errors leave that out. The potential feels no long-range field, and nothing keeps a film unpolarised. So a stack's barriers are for the film's middle, between faces whose own can differ by 2 eV. An insulator that is grown on a sheet may meet it quite differently, and its screening of the sheet's gap isn't included.", "A stack has a gap if r²SCAN gives it over 0.3 eV at its one k-point. The others are averaged in, and the mean is unsound if they are the majority.", "By our own rule, a cell is partly crystallised if its cations' strongest Bragg peak is over half a perfect crystal's. Glassy ones have 0.15 to 0.4 of it, and some lie between.", "The hybrid's gaps of these glasses can miss those of real films by about 2 eV either way. Silica's is 9.9 eV against a measured 8.9 (Afanas'ev and Stesmans, 2000).", "The quick quench leaves defects in some films, such as molecules of water, or silicon with under four anions."], "this_stack": {"electron_barrier_ev": 1.687, "hole_barrier_ev": 2.186, "r2scan_gap_at_one_k_point_ev": 2.233}, "mean_of_all_stacks": {"electron_barrier_ev": 1.567, "hole_barrier_ev": 2.307, "percent_with_a_gap": 100.0}, "partly_crystallised": false, "strongest_bragg_peak_of_the_cations": 0.43, "closest_pair_across_without_hydrogen": {"atoms": "Se–O", "angstrom": 2.86}, "hydrogens_on_no_anion": 0, "oxygens_with_two_or_more_hydrogens": 0, "quench_ps": 14.1, "structure_from_learned_potential": {"lattice_angstrom": [[11.424, 0.0, 0.0], [-5.712, 9.894, 0.0], [0.0, 0.0, 23.817]], "sites_fractional": [["W", 0.1628, 0.6694, 0.0693], ["Se", 0.8293, 0.3367, 0.9989], ["Se", 0.828, 0.3352, 0.1389], ["W", 0.3277, 0.0016, 0.0678], ["Se", 0.9965, 0.6687, 0.0], ["Se", 0.9947, 0.6688, 0.1385], ["W", 0.1609, 0.1695, 0.0681], ["Se", 0.8292, 0.8362, 0.9988], ["Se", 0.8279, 0.8359, 0.1383], ["W", 0.3284, 0.503, 0.0679], ["Se", 0.9945, 0.1695, 0.9987], ["Se", 0.9952, 0.1689, 0.1386], ["W", 0.4955, 0.8363, 0.0683], ["Se", 0.1607, 0.5021, 0.9989], ["Se", 0.1633, 0.5026, 0.1387], ["W", 0.4942, 0.3349, 0.0682], ["Se", 0.1608, 0.0022, 0.9984], ["Se", 0.1619, 0.0037, 0.1376], ["W", 0.6618, 0.6702, 0.0684], ["Se", 0.3284, 0.3358, 0.9982], ["Se", 0.3283, 0.3365, 0.1371], ["W", 0.8284, 0.0029, 0.0686], ["Se", 0.4956, 0.6694, 0.9983], ["Se", 0.4943, 0.6688, 0.1379], ["W", 0.663, 0.1687, 0.0683], ["Se", 0.328, 0.8345, 0.9985], ["Se", 0.3293, 0.8375, 0.138], ["W", 0.8288, 0.5019, 0.0691], ["Se", 0.4957, 0.1689, 0.9984], ["Se", 0.4948, 0.1671, 0.1369], ["W", 0.995, 0.8358, 0.0687], ["Se", 0.6614, 0.5015, 0.9997], ["Se", 0.6603, 0.5031, 0.1379], ["W", 0.9948, 0.3355, 0.0691], ["Se", 0.6626, 0.0023, 0.9981], ["Se", 0.6618, 0.002, 0.1384], ["O", 0.0474, 0.4817, 0.432], ["O", 0.1243, 0.7376, 0.8356], ["Sc", 0.1531, 0.8988, 0.7756], ["O", 0.6706, 0.9382, 0.6398], ["Zr", 0.3476, 0.4229, 0.4764], ["O", 0.2951, 0.3715, 0.7202], ["O", 0.1263, 0.8297, 0.257], ["O", 0.3273, 0.586, 0.8732], ["O", 0.3438, 0.0404, 0.7404], ["O", 0.5836, 0.2884, 0.556], ["Sc", 0.9605, 0.6459, 0.3004], ["O", 0.1317, 0.6603, 0.3441], ["O", 0.9655, 0.4823, 0.8005], ["O", 0.7302, 0.4492, 0.4688], ["Sc", 0.6929, 0.7489, 0.4736], ["Sc", 0.0447, 0.2889, 0.566], ["O", 0.8835, 0.2376, 0.6173], ["O", 0.2972, 0.2632, 0.4183], ["Sc", 0.1587, 0.5837, 0.8328], ["O", 0.0889, 0.1211, 0.3572], ["O", 0.4392, 0.3732, 0.8064], ["Sc", 0.3771, 0.1811, 0.5696], ["O", 0.4232, 0.8977, 0.6814], ["Sc", 0.2605, 0.3213, 0.3308], ["O", 0.5606, 0.5314, 0.4623], ["O", 0.4081, 0.3744, 0.5474], ["O", 0.3756, 0.6914, 0.3623], ["Zr", 0.8724, 0.0796, 0.6631], ["O", 0.6335, 0.8783, 0.4655], ["O", 0.3523, 0.76, 0.2608], ["O", 0.9201, 0.9712, 0.2747], ["O", 0.5163, 0.9942, 0.3109], ["O", 0.3172, 0.5771, 0.4744], ["Zr", 0.5074, 0.9435, 0.5994], ["O", 0.8041, 0.3994, 0.6736], ["Sc", 0.7263, 0.9543, 0.7986], ["Sc", 0.7492, 0.2953, 0.5983], ["Sc", 0.2281, 0.9107, 0.6574], ["O", 0.045, 0.1383, 0.6197], ["O", 0.9318, 0.0889, 0.5259], ["O", 0.6834, 0.6908, 0.5542], ["Sc", 0.9784, 0.421, 0.3544], ["Zr", 0.6265, 0.737, 0.6297], ["Zr", 0.3464, 0.2255, 0.7391], ["Zr", 0.3615, 0.4203, 0.6388], ["Zr", 0.931, 0.4946, 0.4912], ["Sc", 0.3, 0.8689, 0.3147], ["O", 0.2108, 0.1985, 0.2606], ["O", 0.0469, 0.7055, 0.4716], ["O", 0.9847, 0.8184, 0.3392], ["O", 0.0158, 0.5034, 0.2664], ["Zr", 0.3385, 0.0991, 0.4044], ["Zr", 0.9068, 0.6248, 0.8216], ["O", 0.5705, 0.496, 0.6313], ["Zr", 0.9908, 0.9618, 0.5698], ["O", 0.8181, 0.2838, 0.5082], ["O", 0.1477, 0.9784, 0.4358], ["O", 0.8534, 0.8849, 0.6323], ["O", 0.6452, 0.1039, 0.4233], ["Zr", 0.539, 0.098, 0.7193], ["O", 0.5498, 0.2876, 0.7246], ["O", 0.1473, 0.3626, 0.8215], ["O", 0.5007, 0.4569, 0.3462], ["Sc", 0.6328, 0.4891, 0.5451], ["Zr", 0.2859, 0.6858, 0.6925], ["O", 0.7596, 0.6106, 0.285], ["O", 0.5995, 0.0493, 0.5285], ["Sc", 0.896, 0.8246, 0.7095], ["O", 0.9083, 0.119, 0.4194], ["Sc", 0.7763, 0.0819, 0.4825], ["O", 0.8946, 0.6529, 0.6777], ["O", 0.6086, 0.1345, 0.6412], ["O", 0.1796, 0.0725, 0.5352], ["O", 0.0961, 0.9448, 0.6957], ["Sc", 0.9752, 0.797, 0.4249], ["O", 0.5956, 0.7541, 0.8054], ["Sc", 0.2298, 0.6703, 0.4211], ["O", 0.9507, 0.802, 0.7886], ["Sc", 0.2456, 0.5783, 0.2933], ["O", 0.2775, 0.6123, 0.7686], ["O", 0.1754, 0.1109, 0.7893], ["Zr", 0.0342, 0.1711, 0.7941], ["O", 0.8333, 0.5141, 0.5703], ["Sc", 0.6192, 0.2312, 0.4786], ["O", 0.2349, 0.4433, 0.5885], ["O", 0.0559, 0.5082, 0.5542], ["Zr", 0.0716, 0.1187, 0.4511], ["O", 0.0857, 0.526, 0.6756], ["O", 0.335, 0.9005, 0.4002], ["Zr", 0.6655, 0.4872, 0.3927], ["Sc", 0.8987, 0.0995, 0.3361], ["O", 0.3491, 0.9943, 0.5868], ["Sc", 0.9439, 0.3948, 0.7242], ["O", 0.7223, 0.9195, 0.3451], ["Zr", 0.7902, 0.7983, 0.3136], ["O", 0.8633, 0.9805, 0.7389], ["O", 0.2945, 0.046, 0.3238], ["O", 0.0663, 0.8224, 0.5852], ["O", 0.1382, 0.3932, 0.3394], ["Sc", 0.337, 0.4818, 0.7993], ["Sc", 0.208, 0.8954, 0.5177], ["Sc", 0.5256, 0.8212, 0.3103], ["O", 0.8862, 0.0733, 0.8453], ["O", 0.3088, 0.7936, 0.4996], ["O", 0.3407, 0.2245, 0.6484], ["Sc", 0.6393, 0.1638, 0.3467], ["O", 0.6504, 0.0661, 0.7705], ["O", 0.4256, 0.6195, 0.6669], ["O", 0.9609, 0.2313, 0.7268], ["O", 0.6888, 0.687, 0.7029], ["Zr", 0.5409, 0.5151, 0.2667], ["O", 0.1755, 0.7731, 0.7202], ["O", 0.5149, 0.3315, 0.2487], ["O", 0.8336, 0.2349, 0.3262], ["O", 0.4097, 0.0865, 0.4815], ["O", 0.5537, 0.2626, 0.3929], ["Sc", 0.4848, 0.9286, 0.4597], ["O", 0.9106, 0.8768, 0.4853], ["Sc", 0.1088, 0.0048, 0.2932], ["Sc", 0.2772, 0.631, 0.5528], ["O", 0.6095, 0.7215, 0.2704], ["O", 0.476, 0.7582, 0.5773], ["O", 0.844, 0.4989, 0.3623], ["O", 0.1442, 0.2963, 0.4901], ["Zr", 0.0038, 0.6138, 0.6217], ["O", 0.8324, 0.6142, 0.8973], ["O", 0.7316, 0.5218, 0.7799], ["O", 0.223, 0.7285, 0.6134], ["O", 0.7649, 0.703, 0.3988], ["Zr", 0.6989, 0.5015, 0.6991], ["O", 0.3493, 0.4806, 0.2693], ["H", 0.9664, 0.4357, 0.2381], ["H", 0.5193, 0.2751, 0.2197], ["H", 0.1564, 0.8218, 0.22], ["H", 0.2879, 0.2318, 0.236], ["H", 0.4105, 0.6717, 0.8736], ["H", 0.6219, 0.7138, 0.7753], ["H", 0.7954, 0.6707, 0.9071], ["H", 0.537, 0.4129, 0.808]]}, "structure_after_r2scan": {"lattice_angstrom": [[11.424, 0.0, 0.0], [-5.712, 9.894, 0.0], [0.0, 0.0, 23.817]], "sites_fractional": [["W", 0.1476, 0.6714, 0.0648], ["Se", 0.8138, 0.3388, 0.9937], ["Se", 0.8129, 0.3372, 0.1344], ["W", 0.312, 0.0031, 0.0631], ["Se", 0.9817, 0.6705, 0.9949], ["Se", 0.9792, 0.6706, 0.1345], ["W", 0.1462, 0.1715, 0.0634], ["Se", 0.8137, 0.8378, 0.9934], ["Se", 0.8135, 0.838, 0.1344], ["W", 0.3138, 0.5047, 0.0634], ["Se", 0.9795, 0.1716, 0.9934], ["Se", 0.9802, 0.1709, 0.1343], ["W", 0.4802, 0.8383, 0.0641], ["Se", 0.146, 0.5046, 0.994], ["Se", 0.148, 0.504, 0.1343], ["W", 0.4787, 0.3373, 0.0639], ["Se", 0.1452, 0.0038, 0.9932], ["Se", 0.1464, 0.0049, 0.1336], ["W", 0.6471, 0.6726, 0.064], ["Se", 0.3133, 0.3381, 0.993], ["Se", 0.3129, 0.338, 0.1333], ["W", 0.8139, 0.0044, 0.0639], ["Se", 0.481, 0.6723, 0.9939], ["Se", 0.4796, 0.6711, 0.1342], ["W", 0.6476, 0.1709, 0.0636], ["Se", 0.3128, 0.8363, 0.9935], ["Se", 0.3142, 0.8394, 0.1342], ["W", 0.8133, 0.5044, 0.0644], ["Se", 0.48, 0.171, 0.9935], ["Se", 0.4789, 0.1686, 0.1325], ["W", 0.9794, 0.8373, 0.0639], ["Se", 0.6456, 0.5036, 0.9948], ["Se", 0.6455, 0.5056, 0.134], ["W", 0.9797, 0.3375, 0.0642], ["Se", 0.6471, 0.0041, 0.9936], ["Se", 0.6475, 0.0045, 0.1343], ["O", 0.0564, 0.4843, 0.4346], ["O", 0.1275, 0.7357, 0.8398], ["Sc", 0.1631, 0.9017, 0.7785], ["O", 0.6741, 0.9393, 0.6434], ["Zr", 0.354, 0.4233, 0.476], ["O", 0.3028, 0.3747, 0.7219], ["O", 0.1268, 0.8243, 0.2576], ["O", 0.3327, 0.5847, 0.8749], ["O", 0.3553, 0.0454, 0.7486], ["O", 0.5873, 0.2896, 0.5561], ["Sc", 0.9665, 0.6404, 0.3048], ["O", 0.1387, 0.6623, 0.3456], ["O", 0.9717, 0.4844, 0.8023], ["O", 0.7341, 0.4497, 0.4683], ["Sc", 0.6963, 0.7499, 0.4747], ["Sc", 0.051, 0.2913, 0.5672], ["O", 0.8861, 0.2363, 0.6169], ["O", 0.2996, 0.2587, 0.4195], ["Sc", 0.1637, 0.5808, 0.835], ["O", 0.0909, 0.1154, 0.3578], ["O", 0.4491, 0.3777, 0.8069], ["Sc", 0.3816, 0.1823, 0.5704], ["O", 0.4255, 0.9008, 0.6824], ["Sc", 0.2613, 0.315, 0.3319], ["O", 0.5659, 0.5317, 0.4627], ["O", 0.4129, 0.3769, 0.5483], ["O", 0.3813, 0.691, 0.3624], ["Zr", 0.8774, 0.0819, 0.6647], ["O", 0.6397, 0.8818, 0.468], ["O", 0.3549, 0.757, 0.261], ["O", 0.9187, 0.9616, 0.2761], ["O", 0.5211, 0.9916, 0.311], ["O", 0.3235, 0.5778, 0.4759], ["Zr", 0.5152, 0.948, 0.6016], ["O", 0.8152, 0.4071, 0.6722], ["Sc", 0.7332, 0.9514, 0.8001], ["Sc", 0.7525, 0.2949, 0.5985], ["Sc", 0.2283, 0.9064, 0.6569], ["O", 0.0505, 0.1404, 0.6209], ["O", 0.938, 0.0922, 0.5269], ["O", 0.6875, 0.6927, 0.5554], ["Sc", 0.9836, 0.4138, 0.3581], ["Zr", 0.6319, 0.7388, 0.6316], ["Zr", 0.3535, 0.2274, 0.7401], ["Zr", 0.3682, 0.423, 0.6404], ["Zr", 0.9344, 0.4965, 0.4918], ["Sc", 0.3052, 0.8683, 0.3154], ["O", 0.201, 0.1932, 0.2605], ["O", 0.0505, 0.7071, 0.4734], ["O", 0.9867, 0.8136, 0.3401], ["O", 0.0212, 0.4976, 0.27], ["Zr", 0.3431, 0.0974, 0.4047], ["Zr", 0.9148, 0.6288, 0.8244], ["O", 0.577, 0.4996, 0.6323], ["Zr", 0.9953, 0.9639, 0.5709], ["O", 0.8218, 0.2852, 0.5077], ["O", 0.1533, 0.9767, 0.437], ["O", 0.8582, 0.8882, 0.6336], ["O", 0.6501, 0.1039, 0.4239], ["Zr", 0.5444, 0.0977, 0.7219], ["O", 0.558, 0.2901, 0.7247], ["O", 0.1537, 0.3682, 0.8216], ["O", 0.4957, 0.4505, 0.3485], ["Sc", 0.6377, 0.4908, 0.5453], ["Zr", 0.2905, 0.687, 0.6945], ["O", 0.7492, 0.5916, 0.2969], ["O", 0.6058, 0.053, 0.5303], ["Sc", 0.9061, 0.8287, 0.7107], ["O", 0.9158, 0.1224, 0.4204], ["Sc", 0.7826, 0.085, 0.4832], ["O", 0.9019, 0.6576, 0.6779], ["O", 0.6131, 0.1379, 0.6432], ["O", 0.1841, 0.0737, 0.5355], ["O", 0.1073, 0.9507, 0.6977], ["Sc", 0.9795, 0.7981, 0.4264], ["O", 0.5991, 0.7486, 0.8064], ["Sc", 0.237, 0.6698, 0.4224], ["O", 0.9596, 0.8038, 0.789], ["Sc", 0.2485, 0.5754, 0.2941], ["O", 0.2848, 0.6164, 0.7706], ["O", 0.1816, 0.1161, 0.7903], ["Zr", 0.0405, 0.1748, 0.7955], ["O", 0.8362, 0.5143, 0.5698], ["Sc", 0.6244, 0.2339, 0.4785], ["O", 0.2396, 0.4461, 0.5915], ["O", 0.0589, 0.5069, 0.5553], ["Zr", 0.0782, 0.1192, 0.4529], ["O", 0.0904, 0.5274, 0.6789], ["O", 0.3433, 0.9024, 0.4006], ["Zr", 0.671, 0.4881, 0.3912], ["Sc", 0.9002, 0.0922, 0.3374], ["O", 0.3531, 0.9944, 0.5876], ["Sc", 0.9468, 0.3957, 0.7269], ["O", 0.7236, 0.9118, 0.3477], ["Zr", 0.7898, 0.7909, 0.3162], ["O", 0.8721, 0.9834, 0.7407], ["O", 0.296, 0.0438, 0.324], ["O", 0.071, 0.8255, 0.5862], ["O", 0.1484, 0.396, 0.3441], ["Sc", 0.3468, 0.4869, 0.8], ["Sc", 0.2108, 0.8955, 0.5184], ["Sc", 0.5287, 0.8178, 0.3095], ["O", 0.8915, 0.0747, 0.8463], ["O", 0.3124, 0.7931, 0.5004], ["O", 0.3473, 0.2266, 0.6496], ["Sc", 0.6441, 0.1615, 0.347], ["O", 0.6615, 0.0658, 0.7701], ["O", 0.4324, 0.6223, 0.6693], ["O", 0.9667, 0.2341, 0.7275], ["O", 0.6965, 0.69, 0.7048], ["Zr", 0.5386, 0.5085, 0.269], ["O", 0.1835, 0.7774, 0.7231], ["O", 0.5121, 0.3304, 0.2454], ["O", 0.8385, 0.2301, 0.3275], ["O", 0.4155, 0.0865, 0.4818], ["O", 0.5594, 0.2627, 0.3919], ["Sc", 0.4905, 0.9308, 0.4619], ["O", 0.916, 0.8799, 0.4866], ["Sc", 0.109, 0.9993, 0.2929], ["Sc", 0.2814, 0.6317, 0.5543], ["O", 0.6135, 0.7159, 0.27], ["O", 0.4798, 0.7613, 0.5796], ["O", 0.8555, 0.4969, 0.3668], ["O", 0.1518, 0.2978, 0.4919], ["Zr", 0.005, 0.6087, 0.6233], ["O", 0.8213, 0.6205, 0.8962], ["O", 0.7426, 0.5247, 0.7803], ["O", 0.2232, 0.7267, 0.6152], ["O", 0.7699, 0.7039, 0.4014], ["Zr", 0.7058, 0.5044, 0.7], ["O", 0.3479, 0.4748, 0.2694], ["H", 0.9713, 0.4282, 0.2425], ["H", 0.5023, 0.2555, 0.2235], ["H", 0.1576, 0.8153, 0.2209], ["H", 0.266, 0.236, 0.2307], ["H", 0.4165, 0.67, 0.8765], ["H", 0.6276, 0.7113, 0.7757], ["H", 0.7338, 0.6125, 0.8911], ["H", 0.5466, 0.4155, 0.8089]]}, "definitions": "The barrier for holes is the channel's valence edge less the insulator's, and that for electrons is the insulator's conduction edge less the channel's. By our own rule, the glass's valence edge passes over one filled level for every 20 anions, which in oxides usually puts it 0.2 to 0.7 eV under the highest, and with nitrogen can put it further. Its conduction edge passes over up to as many empty levels that are spread over fewer than ten atoms.", "run_times": ["r²SCAN and HSE06 on the channel in our DFT code, 2 runs (3 to 12 atoms): 24 to 45 s each on 16 vCPUs (AMD EPYC, Intel Xeon).", "melt, quench and vibrations of the glass with PET-MAD, 6 runs (108 atoms): 1,836 to 2,384 s each on 4 vCPUs (AMD EPYC).", "r²SCAN relaxation of the glass in our DFT code, 6 runs (108 atoms): 117 to 609 s each on 16 vCPUs (AMD EPYC, Intel Xeon).", "levels of the glass in our DFT code, once with HSE06 and twice with dielectric-dependent PBE0, 6 runs (108 atoms): 247 to 283 s each on 16 vCPUs (AMD EPYC).", "melt and quench of the film with PET-MAD, 16 runs (139 atoms): 2,027 to 5,339 s each on 4 vCPUs (AMD EPYC).", "relaxation of the sheet on the film with PET-MAD and D3, 16 runs (175 atoms): 503 to 1,194 s each on 4 vCPUs (AMD EPYC).", "r²SCAN+rVV10 relaxation of the stack in our DFT code, 16 runs (175 atoms): 86 to 347 s each on 16 vCPUs (AMD EPYC)."]}